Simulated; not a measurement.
{"material": "amorphous Si₅₅Al₄₀Ti₅ oxide", "family": "silicate glasses and oxynitrides", "design": {"base": "Si", "second": "Al", "second_percent": 40, "third": "Ti", "third_percent": 5, "fourth": null, "fourth_percent": 0, "nitrogen": 0}, "nominal_atomic_percent": {"Al": 14.29, "O": 64.29, "Si": 19.64, "Ti": 1.79}, "method": "One cell of this glass, which learned potentials quenched from the melt and DFT then relaxed. One cell's values scatter about the glass's. Springs kept the hot anions from pairing. So fast a quench leaves more disorder than a real glass has, and the composition may really crystallise or unmix. VASP then calculated the cells in r²SCAN+rVV10 at one k-point, without spin. A cell counts as relaxed if no force is over 0.15 eV/Å. A learned potential proposes how the ions follow a strain or a field, and directions in which it slides are pinned. That can leave one cell's modulus a fifth too high. The moduli are Voigt's averages, an upper bound. Neighbours are counted within 1.32 times the cation's usual distance to its three nearest anions, and their means are over the cations. The mean bond length averages each kind of bond's median. The formation energy is from the elements' crystals and molecules, whose runs had their own cutoff and k-meshes, with no correction. The electrons' responses are plain r²SCAN's. The spectrum is of independent electrons on a finer mesh, with the empty bands raised by HSE06's shift. Tauc's line is fitted where α is 30,000 to 200,000 per cm, and no gap is given where it ends well below the cells' lowest transitions. The index is at 633 nm, from ε∞ in a finite field, with that spectrum's dispersion.", "check_against_measurements": {"summary": "Against measurements on dense films and bulk glasses of oxides and oxynitrides, this method's mean error, and its root-mean-square error in a change, were: density 1% low and 5% (45 cases); Young's modulus 18% low and 21% (29 cases); index 1% high and 3% (34 cases); dielectric constant κ 3% low and 37% (76 cases); Tauc gap 13% low and 23% (31 cases, and 1 with no value). Over amorphous materials of all sorts, they were 1% high and 2% for 50 bond lengths, and 1% high and 13% for 53 coordination numbers. No formation energy or thermal conductivity was compared.", "properties": {"density": {"bar": "met", "least_change_taken_as_resolved": "12%"}, "Young's modulus": {"bar": "missed, with an error in a change of 21% (23% among films), against a bar of 11% and 64% for predicting no change", "least_change_taken_as_resolved": "26%"}, "refractive index": {"bar": "missed, with an error in a change of 4.1% among films, against a bar of 3.5% and 19% for predicting no change", "least_change_taken_as_resolved": "7%"}, "dielectric constant κ": {"bar": "missed, with an error in a change of 37% (45% among films), against a bar of 15% and 90% for predicting no change", "least_change_taken_as_resolved": "57%"}, "Tauc gap": {"bar": "missed, with an error in a change of 23%, against a bar of 9% and 39% for predicting no change", "least_change_taken_as_resolved": "26%"}, "mean bond length": {"bar": "missed, with an error in a change of 2.7% among films, against a bar of 2% and 22% for predicting no change", "least_change_taken_as_resolved": "4%"}, "mean coordination number": {"bar": "missed, with an error in a change of 13% (15% among films), against a bar of 10% and 69% for predicting no change", "least_change_taken_as_resolved": "17%"}}}, "atoms_in_the_cell": {"Al": 14, "O": 63, "Si": 19, "Ti": 2}, "density_g_per_cm3": 2.482, "youngs_modulus_gpa": 80.688, "mean_coordination": 4.057, "mean_bond_length_angstrom": 1.707, "formation_energy_ev_per_atom": -3.044, "bulk_modulus_gpa": 45.62, "shear_modulus_gpa": 33.474, "failures": [], "structure_from_the_learned_potential": {"cubic_cell_side_angstrom": 11.06, "positions_angstrom": {"Al": [[0.747, 8.035, 1.338], [4.259, 1.804, 3.084], [4.837, 9.799, 4.018], [1.225, 2.17, 10.51], [10.739, 10.189, 2.35], [4.318, 8.326, 8.911], [5.005, 2.989, 7.42], [7.484, 4.353, 10.73], [8.784, 8.681, 0.499], [6.53, 1.504, 4.871], [9.762, 4.269, 6.785], [5.97, 7.74, 1.831], [8.002, 8.937, 3.407], [10.639, 3.435, 1.093]], "O": [[6.468, 5.544, 5.097], [10.677, 2.939, 10.4], [9.257, 2.759, 1.802], [8.732, 5.523, 10.87], [7.027, 10.924, 8.954], [7.225, 2.136, 3.421], [10.98, 5.102, 1.121], [5.968, 5.082, 10.216], [3.74, 6.282, 6.367], [1.195, 10.504, 7.408], [8.267, 3.857, 6.041], [1.986, 9.29, 9.668], [8.067, 3.048, 9.794], [0.655, 8.731, 3.02], [6.192, 9.08, 3.089], [7.309, 7.962, 0.838], [4.625, 9.985, 9.027], [2.525, 4.008, 5.678], [5.261, 1.067, 10.386], [2.679, 1.174, 3.092], [4.626, 3.551, 3.374], [9.01, 9.516, 10.091], [4.461, 7.827, 1.032], [0.049, 6.154, 9.744], [3.8, 5.225, 0.973], [1.081, 2.442, 1.249], [3.018, 8.457, 7.548], [7.511, 0.623, 5.939], [11.005, 4.115, 5.645], [0.866, 0.567, 10.053], [6.178, 4.453, 7.595], [1.369, 1.73, 5.982], [10.08, 3.066, 7.963], [1.982, 7.083, 0.785], [2.162, 7.925, 5.096], [9.129, 9.566, 2.072], [1.512, 5.621, 7.647], [0.435, 7.994, 7.9], [1.29, 10.382, 4.879], [4.426, 2.242, 1.357], [6.859, 3.705, 1.282], [9.908, 5.895, 7.407], [2.91, 2.442, 10.24], [3.028, 0.076, 0.363], [1.004, 3.034, 3.675], [5.03, 1.354, 7.868], [0.069, 0.678, 2.841], [3.72, 6.828, 9.817], [3.26, 9.505, 3.298], [8.05, 7.225, 3.634], [4.661, 8.783, 5.481], [10.196, 0.448, 5.919], [5.974, 6.018, 2.555], [10.223, 7.537, 0.702], [5.609, 7.29, 8.282], [3.776, 4.234, 7.927], [5.151, 0.576, 4.103], [8.154, 4.634, 3.293], [0.716, 9.773, 0.836], [9.398, 0.872, 9.199], [8.874, 9.958, 7.462], [8.704, 9.706, 4.757], [5.802, 2.932, 5.772]], "Si": [[2.783, 5.043, 6.877], [1.903, 9.154, 4.055], [7.927, 3.233, 2.515], [9.469, 2.471, 9.285], [1.148, 3.199, 5.277], [1.252, 1.751, 2.745], [8.59, 10.555, 8.95], [6.776, 4.296, 6.064], [3.482, 6.735, 0.411], [1.549, 9.111, 8.103], [3.883, 1.466, 0.023], [7.217, 5.887, 3.68], [1.69, 10.483, 10.753], [0.712, 0.256, 6.067], [3.492, 7.853, 6.026], [10.228, 5.997, 0.027], [5.496, 0.271, 8.991], [8.777, 10.695, 6.014], [0.148, 6.397, 8.149]], "Ti": [[5.154, 5.668, 8.785], [5.054, 4.261, 1.835]]}}, "structure_relaxed_by_dft": {"cubic_cell_side_angstrom": 11.046, "positions_angstrom": {"Al": [[0.739, 8.033, 1.34], [4.262, 1.798, 3.091], [4.832, 9.783, 4.017], [1.231, 2.173, 10.485], [10.725, 10.186, 2.363], [4.3, 8.321, 8.921], [4.996, 2.986, 7.413], [7.456, 4.351, 10.718], [8.778, 8.672, 0.498], [6.525, 1.492, 4.874], [9.751, 4.264, 6.763], [5.946, 7.743, 1.814], [7.993, 8.928, 3.393], [10.626, 3.415, 1.094]], "O": [[6.442, 5.538, 5.083], [10.659, 2.928, 10.389], [9.239, 2.748, 1.798], [8.703, 5.523, 10.863], [7.022, 10.899, 8.937], [7.198, 2.132, 3.417], [10.953, 5.085, 1.126], [5.944, 5.075, 10.2], [3.756, 6.277, 6.399], [1.21, 10.501, 7.409], [8.255, 3.857, 6.019], [1.99, 9.271, 9.671], [8.05, 3.051, 9.778], [0.651, 8.722, 3.024], [6.18, 9.068, 3.082], [7.305, 7.959, 0.848], [4.606, 9.98, 9.036], [2.531, 4.021, 5.671], [5.272, 1.073, 10.382], [2.687, 1.15, 3.078], [4.605, 3.548, 3.383], [9.014, 9.5, 10.076], [4.46, 7.814, 0.975], [0.036, 6.13, 9.732], [3.774, 5.21, 0.967], [1.078, 2.421, 1.237], [3.015, 8.449, 7.545], [7.522, 0.636, 5.945], [10.984, 4.094, 5.616], [0.876, 0.57, 10.025], [6.165, 4.45, 7.578], [1.39, 1.736, 5.965], [10.069, 3.071, 7.951], [1.97, 7.082, 0.779], [2.162, 7.893, 5.095], [9.121, 9.556, 2.066], [1.506, 5.613, 7.649], [0.43, 7.989, 7.901], [1.32, 10.364, 4.883], [4.429, 2.239, 1.369], [6.836, 3.703, 1.274], [9.888, 5.888, 7.389], [2.919, 2.449, 10.228], [3.028, 0.082, 0.369], [1.054, 3.049, 3.651], [5.027, 1.352, 7.862], [0.068, 0.687, 2.861], [3.687, 6.801, 9.779], [3.267, 9.464, 3.283], [8.042, 7.22, 3.644], [4.659, 8.78, 5.485], [10.203, 0.446, 5.906], [5.95, 6.026, 2.544], [10.208, 7.529, 0.699], [5.61, 7.305, 8.302], [3.767, 4.216, 7.931], [5.144, 0.565, 4.113], [8.121, 4.63, 3.274], [0.713, 9.775, 0.847], [9.386, 0.871, 9.184], [8.879, 9.936, 7.447], [8.698, 9.706, 4.737], [5.79, 2.922, 5.763]], "Si": [[2.782, 5.039, 6.886], [1.91, 9.128, 4.053], [7.901, 3.224, 2.503], [9.455, 2.471, 9.272], [1.164, 3.205, 5.257], [1.265, 1.745, 2.739], [8.587, 10.536, 8.934], [6.762, 4.288, 6.045], [3.463, 6.713, 0.389], [1.55, 9.102, 8.103], [3.89, 1.47, 0.029], [7.194, 5.889, 3.666], [1.689, 10.475, 10.746], [0.734, 0.259, 6.061], [3.492, 7.843, 6.03], [10.204, 5.987, 0.032], [5.494, 0.269, 8.987], [8.783, 10.684, 6.003], [0.139, 6.391, 8.139]], "Ti": [[5.154, 5.674, 8.757], [5.031, 4.262, 1.844]]}}, "run_times": ["melt and quench on the learned potential PET-MAD-S 1.6 (with VASP's single points, to correct its pressure), 6 runs (98 to 101 atoms): 4,562 to 8,018 s each on 4 vCPUs (AMD EPYC, Intel Xeon).", "r²SCAN+rVV10 relaxation in VASP, 6 runs (98 to 101 atoms): 219 to 543 s each on 16 vCPUs (AMD EPYC, Intel Xeon).", "r²SCAN response to a field in VASP, 4 runs (98 to 101 atoms): 1,116 to 1,881 s each on 16 vCPUs (AMD EPYC).", "r²SCAN+rVV10 force constants in VASP, 4 runs (98 to 101 atoms): 425 to 674 s each on 16 vCPUs (AMD EPYC).", "r²SCAN+rVV10 elastic constants in VASP, 6 runs (98 to 101 atoms): 938 to 1,543 s each on 16 vCPUs (AMD EPYC).", "HSE06 levels in VASP, 4 runs (98 to 101 atoms): 106 to 249 s each on 16 vCPUs (AMD EPYC).", "r²SCAN optical spectrum in VASP, 4 runs (98 to 101 atoms): 571 to 705 s each on 16 vCPUs (AMD EPYC)."]}